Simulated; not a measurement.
{"formula": "Ta2Cr4Zn3N3", "space_group": "C2/c", "property": "orbital make-up of the electronic states", "method": {"name": "r²SCAN, with Löwdin's projections of the states", "program": "our DFT code", "known_error": "In our tests on 61 crystals, our DFT code and VASP agreed within 0.05 eV on a centre and 1 point on a share nine times in ten, but another choice of orbitals often changes a share by 10 to 60% of itself, and typically moves a centre by 0.1 eV, or by 0.3 for an early metal's d and 0.7 for a metal's p."}, "notes": ["Our DFT code projects the states on free atoms' orbitals, made orthogonal by Löwdin's method, and our own script averages over energy, so counts and shares are approximate.", "A shell's centre is the mean energy of the middle 80% of its filled states, over all its element's atoms, and its marks are the means around their 10% and 90% points. Its count includes its share of the bonds, so a formally empty shell has one too.", "What a shell has below the lowest energy that is counted, as in the 2s bands of N, O and F, is left out, so its count can be short.", "In our tests against measurement (in arXiv:1505.05245 and arXiv:2007.11150), r²SCAN put the d states of Zn and Cd 1.6 to 3.2 eV too high.", "Energies are from the Fermi level, and states are counted down to −12 eV, or −17 for Zn 3d. A shell may have gaps between its marks, so its centre is a mean and needn't be a level. Weight in a distant band can pull a mark far out, and the centre too.", "Densities of states are of both spins, and are converged to about 5%, except beside narrow peaks and in dips. Those at the Fermi level are averaged over about 0.1 eV, so beside a steep edge they take in its tail.", "The rest of the states lies in shells that aren't named, such as most elements' outer s, or in no orbital, as between the atoms. Most metals' empty p shells aren't projected on, so their neighbours' counts and shares take in part of that weight.", "These states are calculated without spin–orbit coupling, which would split Ta 5d.", "The remaining notes are on the crystal's structure and ground state.", "r²SCAN can give a metal moments that are too large, or that the real one lacks, and can choose the wrong order.", "r²SCAN puts the magnetic metals Cr, Fe and Co too low in energy beside many of their compounds, so this crystal's energy above the hull may be too high."], "values": {"filled_shells": {"Ta 5d": {"electrons_per_atom": 3.9, "centre_eV": -3.1, "lower_mark_eV": -7.3, "upper_mark_eV": -0.8}, "Cr 3d": {"electrons_per_atom": 4.9, "centre_eV": -2.92, "lower_mark_eV": -6.9, "upper_mark_eV": -0.9}, "Zn 3d": {"electrons_per_atom": 9.9, "centre_eV": -7.72, "lower_mark_eV": -8.3, "upper_mark_eV": -7.1}, "N 2p": {"electrons_per_atom": 4.2, "centre_eV": -6.49, "lower_mark_eV": -8.1, "upper_mark_eV": -3.5}}, "states_at_the_fermi_level_per_eV_per_atom": 0.37, "mean_states_per_eV_per_atom_in_ranges_from_the_fermi_level": {"−1.5 to 0 eV": 0.44, "−0.3 to 0 eV": 0.19, "0 to 0.3 eV": 0.61, "0 to 1.5 eV": 0.65}, "shares_at_the_fermi_level_percent": {"Cr 3d": 69, "Ta 5d": 18, "N 2p": 4, "Zn 3d": 1, "the rest": 8}, "states_at_the_fermi_level_per_eV_per_atom_of_its_element": {"Ta 5d": 0.4, "Cr 3d": 0.77, "Zn 3d": 0.012, "N 2p": 0.062}}, "structure": {"cell": {"a": 8.673, "b": 5.014, "c": 13.117, "beta": 102.78}, "sites": [["Ta", "8f", 0.0432, 0.0837, 0.8795], ["Cr", "8f", 0.1091, 0.4197, 0.0783], ["Cr", "8f", 0.2227, 0.4146, 0.4216], ["Zn", "4e", 0, 0.4307, 0.25], ["Zn", "8f", 0.2425, 0.1593, 0.2492], ["N", "4c", 0.25, 0.25, 0], ["N", "8f", 0.0784, 0.2352, 0.4999]], "relaxed_in": "r²SCAN", "starting_structure": "a calculated one from the Open Quantum Materials Database"}, "ground_state": {"method": "r²SCAN", "program": "our DFT code", "energy_above_hull_meV_per_atom": 163, "magnetic_order": "antiferromagnetic"}, "notes_on_the_results": {"notes": ["Within 1.5 eV of the Fermi level the density of states, per eV and atom and averaged over about 0.1 eV, is highest (0.81) at +1.30 eV. Within 1.5 eV of the Fermi level it is lowest (0.14) at −0.25 eV."]}, "run_times": {"this_property": ["Our DFT code, r²SCAN single point with density of states (24 atoms, 9×9×9 k-mesh, 16×16×16 k-mesh for the density of states, spin-polarised): 37 min on 16 vCPUs (Intel Xeon)."]}}